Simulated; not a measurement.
{"formula": "NbCo8", "space_group": "I4/mmm", "property": "plasma frequency and Fermi velocity", "method": {"name": "r²SCAN", "program": "The DFT code and BoltzTraP2 26.3.1", "known_error": "In our tests on 28 metals, its plasma frequencies missed the measured ones by 13% in the median and were mostly too high, most of all in the magnets Fe and FeSn, at 1.7 and 2.6 times the measured."}, "notes": ["BoltzTraP2 interpolated the bands from 1170 irreducible k-points. The sums over the Fermi surface are at 300 K, without spin–orbit coupling. The plasma frequency is Drude's, unscreened. All electrons are taken to have one mean free path λ, which isn't calculated. Correlations that make electrons heavier are left out.", "These are the figures of the magnetic order that is given, and can change much with that order.", "The remaining notes are on the crystal's structure and ground state.", "r²SCAN puts the magnetic metals Cr, Fe and Co too low in energy beside many of their compounds, so one that has been made can seem unstable, most of all where that element is among its competing phases.", "r²SCAN can give a metal moments that are too large, or that the real one lacks, and can choose the wrong order."], "values": {"plasma_frequency_eV": 3.87, "rms_fermi_velocity_1e5_m_per_s": 2.88, "resistivity_times_mean_free_path_1e-16_ohm_m2": 10.8, "lowest_plasma_frequency_eV": 3.49, "highest_plasma_frequency_eV": 4.53, "resistivity_times_mean_free_path_along_best_axis_1e-16_ohm_m2": 7.91, "resistivity_times_mean_free_path_along_worst_axis_1e-16_ohm_m2": 13.1, "spin_polarisation_of_current_percent": -12}, "structure": {"cell": {"a": 7.587, "c": 3.585}, "sites": [["Nb", "2a", 0, 0, 0], ["Co", "8h", 0.3255, 0.3255, 0], ["Co", "8i", 0.3418, 0, 0]], "relaxed_in": "r²SCAN", "starting_structure": "a calculated one from the Alexandria database"}, "ground_state": {"method": "r²SCAN", "program": "dft", "energy_above_hull_meV_per_atom": 89, "magnetic_order": "ferrimagnetic"}, "notes_on_the_results": {"notes": ["The plasma frequency is 3.49 eV in the ab plane and 4.53 along c, with a root mean square of 3.87.", "The resistivity times λ is 13.1 × 10⁻¹⁶ Ω m² in the ab plane and 7.91 along c, with a harmonic mean of 10.8.", "The mean plasma frequency is 2.57 eV for the majority spin and 2.89 eV for the minority spin, which add in squares. In these sums the two spins have 0.18 and 0.61 states per eV and atom, with root-mean-square velocities of 4.00 and 2.45 × 10⁵ m/s. With one relaxation time, the current's spin polarisation is 12%, in favour of the minority spin."]}, "run_times": {"this_property": ["r²SCAN single point with band energies, 10 runs (9 atoms, 1,029 k-points, spin-polarised): from 13 s (bands at 210 k-points) to 48 s (bands at 320 k-points) on 16 vCPUs, summing to 4.5 min.", "BoltzTraP2, band interpolation and Boltzmann transport, 4 runs (9 atoms): from 12 s (18 bands, 210 irreducible k-points) to 22 s (19 bands, 1,170 irreducible k-points) on 4 vCPUs (AMD EPYC), summing to 63 s.", "Together these used 76 vCPU-minutes."]}}